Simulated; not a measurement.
{"formula": "Ba3SbBO3", "space_group": "P6_3/mmc", "property": "dielectric response", "method": {"name": "r²SCAN perturbation theory for the field, and r²SCAN+rVV10 finite displacements for the vibrations, at 0 K", "program": "dft", "known_error": "In our tests against measurements, in r²SCAN, electronic permittivities of main-group and closed-shell compounds were typically 4% too high (65 crystals), and static ones under 20 were 4% off (85, mostly measured at room temperature)."}, "notes": ["The indices and the reflectance, at normal incidence, hold well below the gap and above the vibrations, and the polarisability is by Clausius and Mossotti's relation. A single permittivity is a mean over directions, and the single index and the reflectance follow from the mean electronic permittivity. The principal indices are listed lowest first, and the birefringence is their spread.", "Tensors have x along a and y in the plane of a and b, and a Born tensor is that of the atom at its site's listed position, with a row for each direction of the field. An element's sites are numbered in the structure's order.", "The listed frequencies are harmonic, at Γ and transverse, with each degenerate set given once. Stability away from Γ wasn't calculated.", "The values leave out spin–orbit coupling.", "The remaining notes are on the crystal's structure and ground state.", "The gap in r²SCAN+rVV10 is typically 20 to 30% too narrow, by our tests."], "structure": {"cell": {"a": 5.571, "c": 14.535}, "sites": [["Ba", "2b", 0, 0, 0.25], ["Ba", "4f", "1/3", "2/3", 0.6094], ["Sb", "2a", 0, 0, 0], ["B", "2c", "1/3", "2/3", 0.25], ["O", "6h", 0.4774, 0.9548, 0.25]], "relaxed_in": "r²SCAN+rVV10", "starting_structure": "a calculated one, made by putting other elements into a structure from the Materials Project or the Crystallography Open Database and relaxing it with the learned potential PET-OMat"}, "values": {"static_permittivity": 12.6, "electronic_permittivity": 5.0, "ionic_permittivity": 7.6, "refractive_index": 2.24, "principal_refractive_indices": [2.229, 2.229, 2.249], "birefringence": 0.02, "reflectance_below_the_gap": 0.146, "electronic_polarisability_Å3_per_formula_unit": 26.6, "static_permittivity_tensor": [[12.0, 0, 0], [0, 12.0, 0], [0, 0, 13.8]], "electronic_permittivity_tensor": [[4.97, 0, 0], [0, 4.97, 0], [0, 0, 5.06]], "born_charges_e": [{"site": "Ba1", "mean": 2.66, "tensor": [[2.56, 0, 0], [0, 2.56, 0], [0, 0, 2.85]]}, {"site": "Ba2", "mean": 2.48, "tensor": [[2.42, 0, 0], [0, 2.42, 0], [0, 0, 2.62]]}, {"site": "Sb", "mean": -2.87}, {"site": "B", "mean": 2.39, "tensor": [[3.34, 0, 0], [0, 3.34, 0], [0, 0, 0.48]]}, {"site": "O", "mean": -2.38, "tensor": [[-2.24, 0, 0], [0, -3.0, 0], [0, 0, -1.9]]}], "infrared_active_frequencies_cm-1": [86, 87, 102, 109, 189, 190, 568, 727, 1189], "permittivity_that_each_adds": [0.76, 0.0, 1.82, 1.39, 2.31, 1.04, 0.03, 0.04, 0.22], "other_optical_frequencies_cm-1": [48, 51, 65, 84, 92, 95, 99, 107, 130, 138, 185, 186, 189, 195, 195, 255, 569, 737, 898, 898, 1190], "highest_polar_longitudinal_frequency_cm-1": 1230}, "ground_state": {"method": "r²SCAN+rVV10", "program": "dft", "energy_above_hull_meV_per_atom": 0, "magnetic_order": "none"}, "notes_on_the_results": {"notes": ["Of the 7.60 that the ions add to the mean permittivity, 2.31 comes from the vibration at 189 cm⁻¹ (kinetic energy 70% O, 17% Ba and 13% B), 1.82 from that at 102 cm⁻¹ (71% Sb and 28% Ba) and 1.39 from that at 109 cm⁻¹ (78% Ba and 20% Sb). The lowest vibration that adds 0.1 or more is at 86 cm⁻¹ (59% Sb and 35% Ba), and adds 0.76. The polar vibrations' mean frequency, weighted by what each adds and taken over inverse squares, is 125 cm⁻¹.", "The lowest optical vibration's kinetic energy is 86% Ba and 12% O, and the highest one's 76% B and 24% O.", "The structure's symmetry forbids piezoelectricity."]}, "run_times": {"this_property": ["r²SCAN+rVV10 finite-difference Γ-point phonons with their ground state (16 atoms, 50 k-points): 81 s on 16 vCPUs (Intel Xeon).", "r²SCAN DFPT permittivity and Born charges with their ground state (16 atoms, 50 k-points, further k-points of its own for the field's response): 1.9 min on 4 vCPUs (Intel Xeon 6975P-C).", "Together these used 29 vCPU-minutes."]}}